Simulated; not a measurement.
{"formula": "Ba2ScRuO6", "space_group": "Fm-3m", "property": "electric field gradients and quadrupole couplings", "method": {"name": "r²SCAN", "program": "dft", "known_error": "In our tests on 74 crystals, none a known magnet or with a U, 83 quadrupole couplings lay typically 10% from the measured ones, but small ones can be far off, and in four salts with nearly degenerate d orbitals Fe's Mössbauer splittings were mostly 1.6 to 3 times too large."}, "notes": ["The gradients are for atoms at rest. Vzz is the tensor's principal value of largest size. A coupling is the size of eQVzz/h, for the isotope's tabulated quadrupole moment Q (Stone, IAEA, INDC(NDS)-0833, 2021).", "The gradients are those of the magnetic state, whose order, uneven filling of the orbitals or slight distortion can give a site a gradient or an asymmetry that the structure's symmetry forbids. Where it makes a site's atoms differ, the largest is given. An NQR line leaves out the hyperfine field of that order, which would split it.", "The remaining notes are on the crystal's structure and ground state.", "r²SCAN can choose the wrong magnetic order, or give one to a crystal that really has none."], "caution": "The crystal's structure or ground state is in some doubt; see the notes after the results.", "values": {"sites": {"Ba": {"Vzz_1e21_V_per_m2": 0.198, "asymmetry": 0.0, "isotope": "137Ba", "quadrupole_coupling_size_MHz": 1.13, "highest_NQR_line_MHz": 0.566}, "Sc": {"Vzz_1e21_V_per_m2": -0.178, "asymmetry": 0.0, "isotope": "45Sc", "quadrupole_coupling_size_MHz": 0.949, "highest_NQR_line_MHz": 0.203}, "Ru": {"Vzz_1e21_V_per_m2": -0.025, "asymmetry": 0.0, "isotope": "101Ru", "quadrupole_coupling_size_MHz": 0.279, "highest_NQR_line_MHz": 0.084}, "O": {"Vzz_1e21_V_per_m2": 6.4, "asymmetry": 0.03, "Vzz_axis": "along ⟨100⟩ (along its bonds to Ru and Sc)", "isotope": "17O", "quadrupole_coupling_size_MHz": 3.96, "highest_NQR_line_MHz": 1.19}}}, "structure": {"cell": {"a": 8.138}, "sites": [["Ba", "8c", 0.25, 0.25, 0.25], ["Sc", "4a", 0, 0, 0], ["Ru", "4b", 0.5, 0.5, 0.5], ["O", "24e", 0.2587, 0, 0]], "relaxed_in": "r²SCAN", "starting_structure": "a calculated one from the Alexandria database"}, "ground_state": {"method": "r²SCAN", "program": "dft", "energy_above_hull_meV_per_atom": 0, "magnetic_order": "antiferromagnetic"}, "notes_on_the_results": {"notes": ["Among the atoms of O, Vzz lies along 3 different directions.", "By Löwdin's projections, O's p orbital along the axis of Vzz holds 1.55 electrons, and the two across it 1.70 each on average. These counts move charge from anions to cations, so they compare only between sites with like neighbours, and to about 0.03 electron. In our tests an imbalance of under 0.2 electron followed the gradient poorly.", "The remaining notes are on the crystal's structure and ground state.", "Without a U, the gap in r²SCAN of a compound with moments on an open d shell can be several times too narrow.", "The ground state leaves out spin–orbit coupling, which is strong on Ru, and can change or remove the moments, and with them the order and any gap."]}, "run_times": {"this_property": ["r²SCAN single point with electric field gradients (20 atoms, 150 k-points, spin-polarised): 23 s on 16 vCPUs (AMD EPYC).", "r²SCAN single point (20 atoms, 150 k-points, spin-polarised): 22 s on 16 vCPUs (AMD EPYC).", "Together these used 12 vCPU-minutes."]}}